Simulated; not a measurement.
{"formula": "Sr3Al2As4", "space_group": "C2/c", "property": "Bader charges", "method": {"name": "r²SCAN+rVV10, with Bader's analysis of the density", "program": "our DFT code", "known_error": "In our tests on over 100 crystals, our DFT code's and VASP's mean charges of an element differed by 0.01 e in the median, and by about 0.3 e at most, in perchlorates, where our DFT code's match a calculation with all the electrons."}, "notes": ["A Bader charge is not an oxidation state: in a salt it's usually smaller, and in an alloy it also counts how the atoms share the space.", "Our own script averages the atoms' charges, and gives any maximum of the density on a bond between two like atoms of a non-metal or metalloid to those atoms.", "The remaining notes are on the crystal's structure and ground state.", "The gap in r²SCAN+rVV10 is typically 20 to 30% too narrow, by our tests."], "structure": {"cell": {"a": 13.5, "b": 10.442, "c": 6.806, "beta": 90.48}, "sites": [["Sr", "4e", 0, 0.0982, 0.25], ["Sr", "8f", 0.1221, 0.3704, 0.5381], ["Al", "8f", 0.205, 0.1234, 0.9189], ["As", "8f", 0.116, 0.3245, 0.0245], ["As", "8f", 0.159, 0.0822, 0.5741]], "relaxed_in": "r²SCAN+rVV10", "starting_structure": "a calculated one from the Materials Project"}, "values": {"mean_charges_e": {"Sr": 1.44, "Al": 2.0, "As": -2.08}, "mean_basin_volumes_Å3": {"Sr": 20.2, "Al": 7.7, "As": 40.9}}, "ground_state": {"method": "r²SCAN+rVV10", "program": "our DFT code", "energy_above_hull_meV_per_atom": 0, "magnetic_order": "none"}, "run_times": {"this_property": ["Our DFT code, r²SCAN+rVV10 single point with Bader charges (18 atoms, 90 k-points): 16 s on 16 vCPUs (AMD EPYC)."]}}